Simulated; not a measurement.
{"title": "Selective deposition: binding and first reactions of HfCl₄ [hafnium tetrachloride] on bare NiAl(110)", "notation": "A star marks what is bound to the surface.", "series": [{"series": "Selective deposition: HfCl₄ [hafnium tetrachloride] on each surface", "what_changes": "the surface"}, {"series": "Selective deposition: each precursor on bare NiAl(110)", "what_changes": "the precursor"}], "method": {"slab": "The slab was cut from the bulk crystal, with 4 atomic layers. The lowest 2 are held at the bulk's places. For this record DFT relaxed all but the 32 held atoms of the slab's 64 (Al₃₂Ni₃₂), in a periodic cell of 11.43 by 9.90 Å at 125° (0.92 nm²) that is 25 Å high.", "dft": "Plane-wave PAW DFT, with a cutoff of 510 eV (around which the plane waves fade out), a 3×3 mesh of k-points centred on Γ, Gaussian smearing of 0.2 eV and a dipole correction. Each gas is one molecule in a box, at the same cutoff. Structures were converged on r²SCAN+rVV10's own forces, to 0.03 eV/Å unless a doubt says otherwise, by our optimiser, in which a learned potential only chooses the next point. Each energy is then a single point with a search for lower electronic states, magnetic ones included. The values in optB88-vdW, rev-vdW-DF2 and RPBE are such single points on r²SCAN+rVV10's structures, and not those methods' own minima or saddles. RPBE has no dispersion term, so can put a state that dispersion binds, as it does a large adsorbed molecule, far too high.", "search_for_poses": "Poses of the whole molecule were proposed by the learned potential PET-MAD-S 1.6.0 and another learned potential, from 208 starts and by brief heating. DFT relaxed 6 of the lowest. The bound state is the lowest that stayed whole, of those and of the reactions' own starts, and a lower one may exist.", "search_for_reactions": "The sorts of reaction were chosen by rule, from the molecule's groups and the face's sites. Each was searched with the potential PET-MAD (PET-MAD-S 1.6, learned from r²SCAN without spin), with D3(BJ) added, from many docked starts at a few sites of each kind and from the lowest poses, by climbing from half-made bonds and by driving them. DFT followed the likeliest paths of the likeliest sorts, going by their tops and by how firmly their products are held. A product is its own path's, and a lower one may lie at another site. A saddle has a negative curvature in DFT, and was followed down on both sides. No barrier was searched for between the gas, the bound state and a path's own start. A lower path, or another reaction altogether, may exist.", "warnings": "The optimiser's points go through the program's interface for dynamics, which can warn of a trajectory's energy whenever the search jumps to an unrelated structure. A real change of electronic state at a given structure shows against its single point, and is then listed as a doubt.", "states": "All of these are r²SCAN+rVV10's, unless a key names another method. An atom's number is its place in the cell, and a bonded neighbour is any atom within about 1.3 times the sum of the covalent radii, which at a saddle can be a mere contact. Energies count from the surface before the step, with any arriving gas far away. An imaginary wavenumber is from DFT's curvature along a direction that the optimiser's model gave, so its size is a lower limit. Where a molecule has no bound empty level, its LUMO is a state of its box. A d band's centre is taken from 10 eV below the Fermi level to 5 eV above. The dipole is the whole cell's, and is positive where its positive end is on top. Lists of vibrations hold the other atoms still, and so can give a smaller imaginary one. Positions are those of the molecule and the atoms that hold it, with the vacuum along +z."}, "known_errors": ["This method's transition states missed our check against measurements: r²SCAN+rVV10 put 18 of 19, mostly of small molecules on silicon and metals, lower against the gas than experiments do, and was off by 0.38 eV on average (76% of their mean size, or 3.7 decades in a rate at 250 °C), and rev-vdW-DF2 by 0.30 eV (59%). A second check judged r²SCAN+rVV10's mean errors by pass marks that we fixed beforehand. Its measurements are mostly of small molecules, and its desorptions mostly of weakly bound ones, near 200 K. The 55 free-energy barriers to desorption from metals were 22% off, mostly too high, which passes, but is no better than guessing one value for all (rev-vdW-DF2 was 30% off, mostly too low, and misses). Without Au and Ag r²SCAN+rVV10's error is 32%, which would miss. The 31 on bare oxides and graphite were 18% off, which passes (rev-vdW-DF2 was 29% off, and misses). The 20 prefactors of desorption were 1.5 decades off, mostly too high, which only just passes, but is no better than guessing one value for all. The 16 free-energy barriers to a first reaction on metals were 26% off, mostly too low, which misses (rev-vdW-DF2 was 26% off, mostly too low, and misses). The 14 free-energy barriers to a layer's decomposition on metals were 51% off, mostly too high, which misses, and is no better than guessing one value for all (rev-vdW-DF2 was 50% off, and misses). The worst was four times too high, in a perfect layer that left its fragments no free site, and 3 more layers gave no value. The 10 chances that a precursor reacts at a collision were 4.2 decades off, too high in 8, which misses, and is no better than guessing one value for all (rev-vdW-DF2 was 4.0 decades off, too high in 8, and misses). About half of those references are our estimates from the dose that saturates a face, whereas the calculation is for its best site. The 12 chances that H₂ or CH₄ reacts at a collision with a metal were 1.6 decades off, too high in 12, which passes (rev-vdW-DF2 was 1.0 decades off, too high in 10, and passes). The 43 full layers' densities were 27% off, which misses. On metals the outcome was right for 42 of 43 molecules that react on heating, and 18 of 27 that leave whole, which misses. Another 5 of its slowest cases hadn't ended. No rate was checked for a precursor of Mo, Ru or Hf, on a native oxide, or for any precursor on a layer.", "In r²SCAN+rVV10, 39 bound states moved by 0.02 eV on average (1% of the binding), and by 0.2 eV at most. The tops of 34 fastest reactions moved by 0.11 eV (11% of the barrier): four were lower by 0.1 to 0.5 eV, and three were higher, the worst by 0.8 and 1.2 eV. Once a slower reaction's top fell by 0.5 eV, which made it the fastest. Both searches share their potentials and their rules for sites, so they can miss the same path.", "Outside the rates, energies are electronic ones, extrapolated to no smearing, with no zero-point, thermal or entropy terms and no spin–orbit coupling. They hold for this slab and coverage, and the slab's size wasn't varied for this case.", "The face is one ideal slab, without steps, defects or impurities other than any that its description names, and it carries one such molecule in each cell.", "These are calculated steps on ideal slabs, and no forecast of whether or where a film grows, even where the methods agree. A rule that we built on such steps called 22 of 50 published cases of selective deposition rightly (44%), where always saying “no selectivity” gets 25."], "binding": {"value": {"quantity": "adsorption energy, which is negative where it binds. With its sign turned it's the barrier to desorption, if none lies in the way of adsorption", "eV": {"r²SCAN+rVV10": -1.55, "optB88-vdW": -1.43, "rev-vdW-DF2": -1.38, "RPBE": 0.1}, "agreement": "The slab's 3 methods with dispersion agree on the sign, and span 0.17 eV, or 11% of r²SCAN+rVV10's value. RPBE, without dispersion, has the opposite sign to r²SCAN+rVV10."}, "relaxed_poses_above_the_lowest_in_r²SCAN+rVV10_eV": "0.00, 0.00, 0.00, 0.00, 0.00, 0.34. These are the relaxations' own energies, before any search for a lower magnetic state.", "held_by": "1 bond between its Hf and the face's Ni, 4 bonds between its Cl and the face's Al and 4 bonds between its Hf and the face's Al", "shortest_distances_Å": {"its Hf to the face's Ni": 2.38, "its Cl to the face's Al": 2.58, "its Hf to the face's Al": 3.25}, "its_most_stretched_bond": "Hf–Cl, by 7%", "states": {"the surface alone": {"bonded_neighbours_Å": {"Ni55": "Al45 2.38, Al47 2.38, Al60 2.48, Al61 2.48, Al63 2.48, Al62 2.48", "Al61": "Ni56 2.48, Ni55 2.48, Ni53 2.48, Ni50 2.48, Ni40 2.56, Ni34 2.56, Al63 2.86, Al59 2.86, Al48 2.91, Al45 2.91"}, "bader_charges_e": {"Ni55": -1.81, "Al61": 1.51}, "work_function_eV": 4.87, "d_band_centres_from_the_fermi_level_eV": {"Ni55": -1.75}, "dipole_e_Å": 0.08}, "the free molecule": {"bonded_neighbours_Å": {"Hf65": "Cl69 2.30, Cl66 2.30, Cl68 2.30, Cl67 2.30", "Cl69": "Hf65 2.30"}, "bader_charges_e": {"Hf65": 2.39, "Cl69": -0.6}, "homo_lumo_gap_eV": {"r²SCAN+rVV10": 5.88}}, "the bound molecule": {"bonded_neighbours_Å": {"Ni55": "Hf65 2.38, Al45 2.40, Al47 2.40, Al60 2.51, Al63 2.51, Al61 2.51, Al62 2.52, Ni34 2.75, Ni39 2.75", "Al61": "Ni56 2.47, Ni50 2.48, Ni55 2.51, Ni53 2.52, Ni40 2.61, Ni34 2.62, Cl69 2.58, Al59 2.87, Al63 2.88, Al48 2.99, Al45 3.02, Hf65 3.25", "Hf65": "Ni55 2.38, Cl68 2.45, Cl66 2.45, Cl67 2.45, Cl69 2.46, Al61 3.25, Al63 3.25, Al62 3.25, Al60 3.25", "Cl69": "Hf65 2.46, Al61 2.58"}, "bader_charges_e": {"Ni55": -2.33, "Al61": 1.75, "Hf65": 2.11, "Cl69": -0.73, "sum over the atoms from the gas": -0.82}, "work_function_eV": 4.9, "dipole_e_Å": 0.06}}, "vibrations": {"method": "r²SCAN+rVV10, harmonic, with imaginary wavenumbers written as negative", "moving_atoms": "Cl4Hf", "zero_point_energy_less_the_reactants_eV": 0.01, "wavenumbers_per_cm": [304, 293, 286, 267, 169, 151, 139, 120, 107, 86, 85, 74, 52, 51, 48]}, "positions_Å": "Ni55 0.00 4.04 11.94; Al60 -1.44 2.00 12.24; Al61 -1.44 6.08 12.24; Al62 1.44 2.00 12.24; Al63 1.44 6.08 12.24; Hf65 0.00 4.04 14.32; Cl66 -1.67 2.31 14.80; Cl67 1.67 2.30 14.79; Cl68 1.67 5.77 14.80; Cl69 -1.67 5.78 14.79"}, "reactions": [{"sort": "scission of its Hf–Cl bond", "equation": "HfCl₄ → HfCl₃* + Cl*", "reacting_bonds": {"where_the_path's_search_began": "with only the ligand brought to a Ni atom bonded to six Al and four Ni", "bonds_to_break": ["Hf65–Cl66"], "pairs_that_the_search_drew_together": ["Cl66–Ni49"]}, "outcome": "One saddle was found on the path.", "values": [{"quantity": "barrier, from the bound molecule to the highest saddle", "eV": {"r²SCAN+rVV10": 0.38, "optB88-vdW": 0.45, "rev-vdW-DF2": 0.44, "RPBE": 0.29}, "agreement": "The slab's 3 methods with dispersion span 0.07 eV, or 18% of r²SCAN+rVV10's value."}, {"quantity": "energy of the highest saddle, from the reactants apart", "eV": {"r²SCAN+rVV10": -1.17, "optB88-vdW": -0.99, "rev-vdW-DF2": -0.94, "RPBE": 0.38}, "agreement": "The slab's 3 methods with dispersion agree on the sign, and span 0.23 eV, or 20% of r²SCAN+rVV10's value. RPBE, without dispersion, has the opposite sign to r²SCAN+rVV10."}, {"quantity": "reaction energy with all the products on the surface, from the reactants apart", "eV": {"r²SCAN+rVV10": -1.28, "optB88-vdW": -1.02, "rev-vdW-DF2": -1.0, "RPBE": 0.34}, "agreement": "The slab's 3 methods with dispersion agree on the sign, and span 0.28 eV, or 22% of r²SCAN+rVV10's value. RPBE, without dispersion, has the opposite sign to r²SCAN+rVV10."}], "notes": ["In the potential, 1 of the 45 paths that were found reached the product with no saddle."], "states": [{"state": "the path's start", "is": "a minimum", "energy_eV": -1.55, "lengths_Å": {"Hf65–Cl66": 2.45, "Cl66–Ni49": 4.06}, "bonded_neighbours_Å": {"Ni49": "Al41 2.37, Al47 2.37, Al63 2.47, Al57 2.47, Al62 2.48, Al64 2.48, Ni33 2.76", "Hf65": "Ni56 2.38, Cl66 2.45, Cl68 2.45, Cl69 2.45, Cl67 2.46, Al64 3.25, Al61 3.25, Al59 3.25, Al62 3.25", "Cl66": "Hf65 2.45, Al62 2.59"}, "bader_charges_e": {"Ni49": -1.9, "Hf65": 2.11, "Cl66": -0.73, "sum over the atoms from the gas": -0.82}, "work_function_eV": 4.9, "dipole_e_Å": 0.06, "other_bonds_since_the_reactants": "Ni56–Hf65, Al59–Hf65, Al59–Cl67, Al61–Hf65, Al61–Cl68, Al62–Hf65, Al62–Cl66, Al64–Hf65 and 1 more formed"}, {"state": "the saddle", "is": "a saddle", "energy_eV": -1.17, "lengths_Å": {"Hf65–Cl66": 3.21, "Cl66–Ni49": 2.45}, "imaginary_wavenumber_per_cm": 52, "bonded_neighbours_Å": {"Ni49": "Al41 2.42, Al47 2.43, Al57 2.47, Al63 2.50, Al64 2.51, Al62 2.55, Cl66 2.45", "Hf65": "Cl67 2.32, Cl69 2.34, Cl68 2.37, Ni56 2.48, Al61 3.31, Al64 3.31, Al62 3.43", "Cl66": "Al62 2.30, Ni49 2.45"}, "bader_charges_e": {"Ni49": -1.44, "Hf65": 2.17, "Cl66": -0.76, "sum over the atoms from the gas": -0.52}, "work_function_eV": 5.17, "dipole_e_Å": -0.07, "other_bonds_since_the_reactants": "Ni56–Hf65, Al61–Hf65, Al61–Cl68, Al62–Hf65, Al62–Cl66 and Al64–Hf65 formed"}, {"state": "the path's end", "is": "a minimum", "energy_eV": -1.28, "lengths_Å": {"Hf65–Cl66": 3.98, "Cl66–Ni49": 2.45}, "bonded_neighbours_Å": {"Ni49": "Al41 2.39, Al47 2.41, Al57 2.45, Al64 2.51, Al63 2.52, Al62 2.59, Cl66 2.45, Ni36 2.77", "Hf65": "Cl67 2.32, Cl69 2.34, Cl68 2.34, Ni56 2.46, Al61 3.27, Al64 3.35", "Cl66": "Al62 2.32, Ni55 2.41, Ni49 2.45"}, "bader_charges_e": {"Ni49": -1.47, "Hf65": 2.15, "Cl66": -0.72, "sum over the atoms from the gas": -0.49}, "work_function_eV": 5.02, "dipole_e_Å": 0.01, "other_bonds_since_the_reactants": "Ni55–Cl66, Ni56–Hf65, Al61–Hf65, Al62–Cl66 and Al64–Hf65 formed"}], "vibrations_at_its_top": {"method": "r²SCAN+rVV10, harmonic, with imaginary wavenumbers written as negative", "moving_atoms": "Cl4Hf", "zero_point_energy_less_the_reactants_eV": 0.0, "wavenumbers_per_cm": [368, 354, 328, 242, 144, 127, 120, 100, 87, 72, 63, 46, 40, 30, -40]}, "positions_Å": {"the saddle": "Al41 4.27 4.03 10.06; Al47 1.44 4.03 10.05; Ni49 2.86 4.04 12.02; Ni56 2.89 -0.01 11.99; Al57 4.30 6.04 12.14; Al61 4.27 -2.05 12.22; Al62 1.40 1.95 12.13; Al63 1.41 6.08 12.08; Al64 4.35 2.02 12.06; Hf65 3.11 0.09 14.46; Cl66 1.94 3.05 14.07; Cl67 1.11 -0.05 15.63; Cl68 4.12 -2.00 14.96; Cl69 4.73 1.54 15.33", "the path's end": "Ni49 2.86 4.07 11.97; Ni55 0.00 4.06 11.97; Ni56 2.90 -0.02 12.03; Al61 4.27 -2.06 12.14; Al62 1.44 1.91 12.10; Al64 4.32 2.03 12.12; Hf65 3.17 -0.05 14.47; Cl66 1.40 3.46 13.84; Cl67 1.12 -0.12 15.56; Cl68 4.37 -1.95 15.15; Cl69 4.32 1.85 15.19"}}], "rates": {"about": "Rates are by transition-state theory, from each named method's energies on r²SCAN+rVV10's structures, with a value for each temperature. The spread is the range of the methods' logarithms. rev-vdW-DF2 and optB88-vdW are close kin, so their agreement shows little. Gases are ideal, with their translation, rigid rotation, symmetry number and spin. Calculated vibrations are r²SCAN+rVV10's harmonic ones, of the whole molecule and of the surface's light atoms that it engages. A small imaginary one counts as real, and any under 50 cm⁻¹ is raised to that. Every site is taken to cover 0.2 nm², to match the calculated one, to ignore its neighbours and to trap each molecule that strikes it while it's empty. Desorption follows from that by detailed balance. “At once” marks a constant over kT/h, about 10¹³ s⁻¹, where this theory fails and no spread is given. A reaction's rate is how fast an unreacted site is converted for good, if that were its only reaction. A product can fall back until its by-product leaves, or until a further step uses it up, which is assumed to take a second. Only the time that a site spends unreacted is counted, so a rate can exceed that step's. The rate includes the wait for a molecule, so it can't exceed the collisions, and methods that all reach that limit may still differ on the barrier. Tunnelling, other conformers and a weakly bound molecule's free gliding are left out, so the spread isn't the whole error. These are single steps on an ideal face, and not rates of growth.", "celsius": [150, 250, 350, 450], "gas_pressure_Pa": 10, "log10_collisions_with_a_site_per_second": [4.2, 4.1, 4.1, 4.0], "the_whole_molecule": {"vibrations": "calculated", "entropy_of_adsorption_J_per_mol_K_at_250_C_and_1_bar": -170, "desorption": {"log10_prefactor_per_second_at_250_C": 16.8, "arrhenius_activation_energy_eV_at_250_C": {"r²SCAN+rVV10": 1.45, "rev-vdW-DF2": 1.27, "optB88-vdW": 1.33}, "log10_rate_constant_per_second": {"r²SCAN+rVV10": [-0.5, 2.9, 5.1, 6.7], "rev-vdW-DF2": [1.6, 4.5, 6.5, 7.9], "optB88-vdW": [0.9, 4.0, 6.0, 7.5], "spread": [2.1, 1.6, 1.4, 1.2]}}, "log10_share_of_sites_taken_if_it_did_not_react": {"r²SCAN+rVV10": [0.0, 0.0, -1.0, -2.6], "rev-vdW-DF2": [0.0, -0.6, -2.4, -3.8], "optB88-vdW": [0.0, -0.2, -2.0, -3.4], "spread": [0.0, 0.6, 1.4, 1.2]}}, "reactions": [{"equation": "HfCl₄ → HfCl₃* + Cl*", "note": "By r²SCAN+rVV10 at 150 °C its product mostly falls back, so its rate rests on the assumed further step, and would be higher if that is quicker, as when its parts move apart on the metal or one of them desorbs.", "vibrations": "calculated", "over_its_transition_state_from_the_bound_molecule": {"log10_prefactor_per_second_at_250_C": 12.8, "arrhenius_activation_energy_eV_at_250_C": {"r²SCAN+rVV10": 0.38, "rev-vdW-DF2": 0.44, "optB88-vdW": 0.45}, "log10_rate_constant_per_second": {"r²SCAN+rVV10": [8.2, 9.1, 9.7, 10.1], "rev-vdW-DF2": [7.6, 8.6, 9.2, 9.7], "optB88-vdW": [7.4, 8.5, 9.2, 9.7], "spread": [0.8, 0.6, 0.5, 0.4]}}, "log10_reverse_rate_constant_per_second": {"r²SCAN+rVV10": [11.1, 11.3, 11.5, 11.6], "rev-vdW-DF2": [11.7, 11.8, 11.9, 12.0], "optB88-vdW": [12.0, 12.1, 12.1, 12.1], "spread": [0.9, 0.8, 0.6, 0.5]}, "log10_rate_of_first_reaching_its_product_per_site_per_second": {"r²SCAN+rVV10": [4.2, 4.1, 4.1, 4.0], "rev-vdW-DF2": [4.2, 4.1, 4.1, 4.0], "optB88-vdW": [4.2, 4.1, 4.1, 4.0], "spread": [0.0, 0.0, 0.0, 0.0]}, "log10_rate_per_site_per_second": {"r²SCAN+rVV10": [-2.8, -2.2, -2.8, -4.1], "rev-vdW-DF2": [-4.1, -3.8, -5.1, -6.1], "optB88-vdW": [-4.6, -3.9, -4.9, -5.9], "spread": [1.8, 1.7, 2.3, 2.0]}}]}, "run_times": ["placing of the adsorbate's starts, by geometry alone: 2 s on 4 vCPUs (AMD EPYC).", "relaxations with a learned potential, and not DFT, 2 runs (69 atoms): 2 to 20 s each on one shared H100.", "anneals by molecular dynamics, and relaxations with a learned potential, and not DFT, 2 runs (69 atoms): 13 to 39 s each on one shared H100.", "search for poses with the learned potential PET-MAD-S 1.6.0 and D3 (69 atoms): 476 s on 16 vCPUs (Intel Xeon).", "r²SCAN+rVV10 relaxation, with the learned potential PET-MAD choosing the steps, 8 runs (64 to 69 atoms): 55 to 153 s each on 16 vCPUs (AMD EPYC, Intel Xeon).", "r²SCAN+rVV10 single point, with a search for lower electronic states, 6 runs (64 to 69 atoms): 311 to 952 s each on 16 vCPUs (AMD EPYC, Intel Xeon).", "r²SCAN+rVV10 relaxation of a molecule in the DFT code, with the learned potential PET-MAD choosing the steps (5 atoms): 25 s on 8 vCPUs (AMD EPYC).", "r²SCAN+rVV10 single point of a molecule in the DFT code, with a search for lower electronic states (5 atoms): 30 s on 8 vCPUs (AMD EPYC).", "search for the step's paths with the learned potential PET-MAD and D3(BJ) (69 atoms): 2,505 s on 16 vCPUs (AMD EPYC).", "r²SCAN+rVV10 search for saddles and their ends in the DFT code, with the learned potential PET-MAD choosing the steps (69 atoms): 837 s on 32 vCPUs (AMD EPYC).", "rev-vdW-DF2 single point of a molecule in the DFT code, with a search for lower electronic states (5 atoms): 24 s on 8 vCPUs (AMD EPYC).", "optB88-vdW single point of a molecule in the DFT code, with a search for lower electronic states (5 atoms): 24 s on 8 vCPUs (AMD EPYC).", "RPBE single point of a molecule in the DFT code, with a search for lower electronic states (5 atoms): 12 s on 8 vCPUs (AMD EPYC).", "rev-vdW-DF2 single point, with a search for lower electronic states, 2 runs (64 to 69 atoms): 150 to 203 s each on 16 vCPUs (AMD EPYC, Intel Xeon).", "optB88-vdW single point, with a search for lower electronic states, 2 runs (64 to 69 atoms): 179 to 184 s each on 16 vCPUs (AMD EPYC).", "RPBE single point, with a search for lower electronic states, 2 runs (64 to 69 atoms): 368 to 455 s each on 16 vCPUs (Intel Xeon).", "rev-vdW-DF2 single points on 3 structures in the DFT code, with a search for lower electronic states (69 atoms): 551 s on 16 vCPUs (AMD EPYC).", "optB88-vdW single points on 3 structures in the DFT code, with a search for lower electronic states (69 atoms): 493 s on 16 vCPUs (AMD EPYC).", "RPBE single points on 3 structures in the DFT code, with a search for lower electronic states (69 atoms): 496 s on 16 vCPUs (AMD EPYC).", "r²SCAN+rVV10 force constants by finite differences in the DFT code, 3 runs (69 atoms): 742 to 2,689 s each on 16 vCPUs (AMD EPYC, Intel Xeon).", "r²SCAN+rVV10 force constants by finite differences in the DFT code (5 atoms): 136 s on 8 vCPUs (Intel Xeon)."]}